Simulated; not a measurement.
{"formula": "Ba2Mg3ZnGe4", "space_group": "P-4m2", "property": "plasma frequency and Fermi velocity", "method": {"name": "r²SCAN", "program": "The DFT code and BoltzTraP2 26.3.1", "known_error": "In our tests on 28 metals, its plasma frequencies missed the measured ones by 13% in the median and were mostly too high, most of all in the magnets Fe and FeSn, at 1.7 and 2.6 times the measured."}, "notes": ["BoltzTraP2 interpolated the bands from 10800 irreducible k-points. The sums over the Fermi surface are at 300 K, without spin–orbit coupling. The plasma frequency is Drude's, unscreened. All electrons are taken to have one mean free path λ, which isn't calculated. Correlations that make electrons heavier are left out."], "structure": {"cell": {"a": 4.604, "c": 11.273}, "sites": [["Ba", "2g", 0, 0.5, 0.2457], ["Mg", "1a", 0, 0, 0], ["Mg", "2g", 0, 0.5, 0.6317], ["Zn", "1b", 0.5, 0.5, 0], ["Ge", "1c", 0.5, 0.5, 0.5], ["Ge", "1d", 0, 0, 0.5], ["Ge", "2g", 0, 0.5, 0.8705]], "relaxed_in": "r²SCAN", "starting_structure": "a calculated one from the Alexandria database"}, "values": {"plasma_frequency_eV": 4.55, "rms_fermi_velocity_1e5_m_per_s": 10.0, "resistivity_times_mean_free_path_1e-16_ohm_m2": 26.6, "lowest_plasma_frequency_eV": 0.61, "highest_plasma_frequency_eV": 5.56, "resistivity_times_mean_free_path_along_best_axis_1e-16_ohm_m2": 17.9, "resistivity_times_mean_free_path_along_worst_axis_1e-16_ohm_m2": 690}, "ground_state": {"method": "r²SCAN", "program": "dft", "energy_above_hull_meV_per_atom": 51, "magnetic_order": "none"}, "notes_on_the_results": {"notes": ["The plasma frequency is 5.56 eV in the ab plane and 0.61 along c, with a root mean square of 4.55. On their own k-mesh, these sums have 0.19 states per eV and atom at the Fermi level.", "The resistivity times λ is 17.9 × 10⁻¹⁶ Ω m² in the ab plane and 690 along c, with a harmonic mean of 26.6."]}, "run_times": {"this_property": ["r²SCAN single point with band energies (10 atoms, 196 k-points, bands at 40 k-points): 22 s on 4 vCPUs (AMD EPYC).", "r²SCAN single point with band energies, 16 runs (10 atoms, 196 k-points): from 13 s (bands at 92 k-points) to 1.7 min (bands at 2,700 k-points) on 16 vCPUs (AMD EPYC), summing to 13 min.", "BoltzTraP2, band interpolation and Boltzmann transport, 5 runs (10 atoms, 6 bands): from 6 s (40 irreducible k-points) to 21 s (1,440 irreducible k-points) on 4 vCPUs (AMD EPYC), summing to 50 s.", "BoltzTraP2, band interpolation and Boltzmann transport, 2 runs (10 atoms, 6 bands): 93 s (3,927 irreducible k-points) and 9.5 min (10,800 irreducible k-points) on 32 vCPUs (AMD EPYC).", "Together these used 9.4 vCPU-hours."]}}